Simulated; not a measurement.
{"conductor": "TaN (WC type)", "boundary": "(50-53) twin boundary", "disorientation_deg": 56, "series": ["The resistance of grain boundaries in TaN (WC type): twins by 180° on planes through [1-210]", "The resistance of the (50-53) twin boundary in WC type conductors"], "method": "Landauer transmission at zero bias between two semi-infinite perfect crystals, from plane-wave PAW DFT in our DFT code, in r²SCAN, PBEsol and LAK (the meta-GGA of Lebeda, Aschebrock and Kümmel), all on one structure. The junction's potential comes from a slab of 312 atoms, with about 25 Å or more of each crystal, k-points that span 57 Å or more, Fermi–Dirac occupations at 300 K and no search for lower electronic states. Each crystal's potential comes from a bulk run of its own. The plane waves fade out smoothly around 510 eV in r²SCAN, 480 eV in PBEsol and 570 eV in LAK. The conductance per area, G, is averaged over the electrons' energies at 300 K, with the atoms at rest, and is summed over 1,181 inequivalent k-points in r²SCAN, which the program refined. With G₁ and G₂ the perfect crystals' ballistic conductances, the specific resistance is 1/G − (1/G₁ + 1/G₂)/2, a formula that takes the arriving electrons' directions to be randomised. 1 fΩ m² is 10⁻¹⁵ Ω m². In r²SCAN, PBEsol and LAK we left out the program's second self-consistent run, at 300 K and on refined k-points.", "structure_found_by": "The clean boundary is flat, ordered and at 0 K. 3,852 trials on interatomic potentials, ranked by the learned potential PET-MAD, proposed its forms, at the crystal's own composition. r²SCAN relaxed the best in a periodic bicrystal, whose boundaries are about 14 Å apart, and this is the lowest that ended soundly, or the simplest that ties with it. It was then set between two perfect crystals at r²SCAN's lattice, which were held at the offset of that bicrystal's grains, and r²SCAN relaxed the 20 Å between them again, in a slab with about 7 Å or more of each.", "tests": "On 15 ordered grain boundaries in 11 conductors, 25 Å of each crystal in the slab changed the resistance by at most 0.5%. Relaxing a region about 10 Å thicker around each of those boundaries changed its resistance by at most 2%. As a second code, SIESTA with TBtrans repeated 200 of our smaller ordered boundaries in PBEsol, on the same structures and by the same formula. Of those, 95 had a guest, and 183 were drawn at random. It gave no result on 2 more. Our DFT code's whole resistance differed from SIESTA's by a median 1.3%, and by at most 20%.", "lab_check": "We found no usable measurement of the resistance of a boundary or fault in such a compound. On elemental metals' clean boundaries this method missed its lab check, as in earlier studies, since real polycrystals resisted up to several times as much.", "doubts": ["Some of these results are doubtful; see the notes after them."], "results": {"r²SCAN": {"specific_resistance_fOhm_m2": 108, "conductance_per_fOhm_m2": 0.007216, "perfect_crystal's_ballistic_conductance_per_fOhm_m2": 0.0329, "percent_of_channels_reflected": 78.0, "program's_estimate_of_the_k_sum's_error_in_the_conductance_percent": 1.0}, "PBEsol": {"specific_resistance_fOhm_m2": 78.1, "conductance_per_fOhm_m2": 0.009876, "perfect_crystal's_ballistic_conductance_per_fOhm_m2": 0.0431, "percent_of_channels_reflected": 77.1, "program's_estimate_of_the_k_sum's_error_in_the_conductance_percent": 1.0}, "LAK": {"specific_resistance_fOhm_m2": 116, "conductance_per_fOhm_m2": 0.00655, "perfect_crystal's_ballistic_conductance_per_fOhm_m2": 0.027, "percent_of_channels_reflected": 75.8, "program's_estimate_of_the_k_sum's_error_in_the_conductance_percent": 0.9}, "PBEsol+SOC": {"no_result": "It ran out of memory."}}, "range_across_methods_as_percent_of_their_mean": 37.4, "resistivity_that_one_such_boundary_across_a_line_every_10_nm_would_add_uOhm_cm": {"r²SCAN": 1080, "PBEsol": 781, "LAK": 1160}, "copper_calculated_likewise": {"boundary": "Σ5 (210)[001] symmetric tilt boundary", "specific_resistance_fOhm_m2": {"r²SCAN": 0.142, "PBEsol": 0.14, "LAK": 0.146}, "this_boundary's_over_that": {"r²SCAN": 760, "PBEsol": 560, "LAK": 790}}, "the_boundary": {"about": "In r²SCAN, for the clean boundary in the periodic bicrystal. A bond joins unlike atoms within 2.78 Å. An atom is disturbed if its neighbours lie, as a root mean square, over a tenth of the shortest bond from their places in either grain.", "lattice_constants_A": [2.937, 2.937, 2.885], "energy_J_m2": 2.756, "excess_volume_A3_per_A2": 0.54, "repeat's_area_A2": 47.9, "the_boundary's_plane_is": "no mirror or glide plane", "disturbed_atoms_per_nm2": 52.2, "net_bonds_missing_per_nm2": 18.8, "shortest_distances_A": {"bicrystal": {"N–N": 2.66, "N–Ta": 2.01, "Ta–Ta": 2.76}, "bulk": {"N–N": 2.88, "N–Ta": 2.23, "Ta–Ta": 2.88}}}, "its_electrons": {"method": "r²SCAN", "percent_reflected_at_0.15_eV_below_the_Fermi_level_at_it_and_0.15_eV_above": [66, 77, 92], "least_and_most_Bader_charge_e": {"between_the_crystals": {"N": [-1.75, -1.62], "Ta": [0.88, 1.92]}, "in_the_lower_crystal": {"N": -1.66, "Ta": 1.66}}}, "structure": {"repeat_in_the_plane_A": [[2.9365, 0.0, 0.0], [1.4683, 16.3172, 0.0]], "lower_crystal": {"fills_the_heights_below_A": 3.867, "vectors_A": [[-2.9365, 0.0, 0.0], [-1.4683, -16.3172, 0.0], [-1.4683, -6.2891, 0.4496]], "atoms_A": [["Ta", 2.937, 9.553, 6.827], ["N", 2.937, 9.07, 9.0]]}, "atoms_between_A": [["N", 1.468, 12.966, 4.059], ["Ta", 2.937, 14.636, 4.12], ["N", 2.937, 6.704, 4.514], ["Ta", 1.468, 8.374, 4.598], ["N", 1.468, 0.396, 4.932], ["Ta", 2.937, 2.074, 5.011], ["N", 1.468, 10.423, 5.434], ["Ta", 2.937, 12.084, 5.493], ["N", 2.937, 4.163, 5.84], ["Ta", 1.468, 5.837, 5.939], ["N", 2.937, 14.141, 6.291], ["Ta", 1.468, 15.818, 6.34], ["N", 1.468, 7.898, 6.794], ["Ta", 2.937, 9.559, 6.887], ["N", 2.937, 1.604, 7.146], ["Ta", 1.468, 3.285, 7.243], ["N", 2.937, 11.591, 7.719], ["Ta", 1.468, 13.248, 7.731], ["N", 1.468, 5.358, 8.102], ["Ta", 2.937, 7.026, 8.227], ["N", 1.468, 15.341, 8.478], ["Ta", 1.468, 0.711, 8.531], ["N", 2.937, 9.081, 9.103], ["Ta", 1.468, 10.736, 9.206], ["N", 1.468, 2.822, 9.363], ["Ta", 2.937, 4.483, 9.514], ["Ta", 2.937, 14.46, 9.895], ["N", 1.468, 12.767, 9.993], ["N", 2.937, 6.515, 10.395], ["Ta", 1.468, 8.19, 10.542], ["N", 1.468, 0.262, 10.626], ["Ta", 2.937, 1.935, 10.731], ["N", 1.468, 10.239, 11.462], ["Ta", 2.937, 11.943, 11.562], ["N", 2.937, 3.987, 11.672], ["Ta", 1.468, 5.621, 11.848], ["N", 2.937, 14.222, 11.942], ["Ta", 1.468, 15.716, 12.002], ["N", 1.468, 7.621, 12.625], ["N", 2.937, 1.434, 12.724], ["Ta", 2.937, 9.117, 12.949], ["Ta", 1.468, 2.989, 13.025], ["N", 1.468, 12.485, 13.376], ["Ta", 2.937, 14.075, 13.986], ["Ta", 2.937, 11.381, 14.523], ["Ta", 2.937, 0.457, 14.611], ["Ta", 1.468, 6.496, 14.777], ["N", 1.468, 2.025, 14.852], ["N", 2.937, 8.119, 14.927], ["N", 1.468, 14.745, 15.401], ["N", 1.468, 4.644, 15.898], ["Ta", 2.937, 2.973, 15.958], ["Ta", 1.468, 9.076, 16.232], ["N", 2.937, 10.685, 16.4], ["Ta", 2.937, 15.401, 16.808], ["N", 2.937, 0.808, 16.807], ["N", 1.468, 7.096, 17.156], ["Ta", 2.937, 5.464, 17.241], ["Ta", 1.468, 11.707, 17.632], ["N", 2.937, 13.374, 17.708], ["N", 2.937, 3.377, 18.107], ["Ta", 1.468, 1.673, 18.182], ["N", 1.468, 9.631, 18.484], ["Ta", 2.937, 7.975, 18.571], ["N", 2.937, 15.915, 18.993], ["Ta", 1.468, 14.224, 19.058], ["N", 2.937, 5.915, 19.426], ["Ta", 1.468, 4.239, 19.51], ["N", 1.468, 12.161, 19.859], ["Ta", 2.937, 10.51, 19.913], ["N", 1.468, 2.156, 20.342], ["Ta", 2.937, 0.471, 20.41], ["N", 2.937, 8.449, 20.758], ["Ta", 1.468, 6.782, 20.841], ["N", 1.468, 14.721, 21.234], ["Ta", 2.937, 13.043, 21.3], ["N", 1.468, 4.709, 21.681], ["Ta", 2.937, 3.031, 21.753], ["N", 2.937, 10.981, 22.116], ["Ta", 1.468, 9.321, 22.188], ["N", 2.937, 0.958, 22.581], ["Ta", 2.937, 15.599, 22.651], ["N", 1.468, 7.254, 23.021], ["Ta", 2.937, 5.583, 23.097], ["N", 2.937, 13.534, 23.478], ["Ta", 1.468, 11.862, 23.546], ["N", 2.937, 3.511, 23.928], ["Ta", 1.468, 1.836, 24.0]], "upper_crystal": {"fills_the_heights_above_A": 24.186, "vectors_A": [[2.9365, 0.0, 0.0], [1.4683, 16.3172, 0.0], [1.4683, 6.2891, 0.4496]], "atoms_A": [["Ta", 1.468, 6.765, 20.852], ["N", 1.468, 7.247, 23.025]]}}, "notes_on_the_results": {"doubts": ["Few or none of the search's random starts led straight to this form, so a lower one may well exist.", "In r²SCAN, PBEsol and LAK: a crystal has few channels. "]}, "run_times": ["r²SCAN relaxation between two leads, in our DFT code (152 atoms): 30 s on one H100.", "r²SCAN transmission in our DFT code (312 atoms): 976 s on one H100.", "PBEsol transmission in our DFT code (312 atoms): 1,053 s on one H100.", "LAK transmission in our DFT code (312 atoms): 1,362 s on one H100.", "transmission in our DFT code, with no result as it ran out of memory, 3 runs: 43 to 44 s each on one H100.", "PBEsol+SOC transmission in our DFT code, in which at least one calculation stopped for want of memory, 3 runs: 3 to 4 s each on 32 vCPUs (AMD EPYC, AMD EPYC 9755)."]}